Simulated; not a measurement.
{"formula": "La3Y2Se6", "space_group": "R-3m", "property": "electric field gradients and quadrupole couplings", "method": {"name": "r²SCAN+rVV10", "program": "dft", "known_error": "In our tests on 74 crystals, 83 quadrupole couplings of various elements lay typically 10% from the measured ones, and within 25% four times in five, though small ones can be far off."}, "notes": ["The gradients are for atoms at rest. Vzz is the tensor's principal value of largest size. A coupling is the size of eQVzz/h, for the isotope's tabulated quadrupole moment Q (Stone, IAEA, INDC(NDS)-0833, 2021). A site's number counts its element's sites in the structure's order."], "caution": "Some of these results are doubtful; see the notes after them.", "structure": {"cell": {"a": 4.2, "c": 61.075}, "sites": [["La", "3a", 0, 0, 0], ["La", "6c", 0, 0, 0.2749], ["Y", "6c", 0, 0, 0.4526], ["Se", "6c", 0, 0, 0.0895], ["Se", "6c", 0, 0, 0.1925], ["Se", "6c", 0, 0, 0.363]], "relaxed_in": "r²SCAN+rVV10", "starting_structure": "a calculated one from the Alexandria database"}, "values": {"sites": {"La1": {"Vzz_1e21_V_per_m2": -1.92, "asymmetry": 0.0, "Vzz_axis": "along c", "isotope": "139La", "quadrupole_coupling_size_MHz": 9.56, "highest_NQR_line_MHz": 2.05}, "La2": {"Vzz_1e21_V_per_m2": -1.55, "asymmetry": 0.0, "Vzz_axis": "along c", "isotope": "139La", "quadrupole_coupling_size_MHz": 7.73, "highest_NQR_line_MHz": 1.66}, "Y": {"Vzz_1e21_V_per_m2": 4.13, "asymmetry": 0.0}, "Se1": {"Vzz_1e21_V_per_m2": -1.74, "asymmetry": 0.0}, "Se2": {"Vzz_1e21_V_per_m2": 2.05, "asymmetry": 0.0}, "Se3": {"Vzz_1e21_V_per_m2": 1.25, "asymmetry": 0.0}}}, "ground_state": {"method": "r²SCAN+rVV10", "program": "dft", "energy_above_hull_meV_per_atom": 74, "magnetic_order": "none"}, "notes_on_the_results": {"notes": ["At Y, Se1, Se2 and Se3, a coarser mesh of k-points may change the gradient by up to a quarter, or by 0.04 × 10²¹ V/m² where it is small."]}, "run_times": {"this_property": ["r²SCAN+rVV10 single point with electric field gradients, 2 runs (11 atoms): 20 s (361 k-points) and 22 s (675 k-points) on 16 vCPUs."]}}